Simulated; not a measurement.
{"formula": "Fe2Ga9", "space_group": "P2_1/c", "property": "magnetic moments under pressure", "method": {"name": "r²SCAN, from cells of slightly less and more volume with the shape and atoms relaxed, at 0 K", "program": "dft", "known_error": "In our tests of r²SCAN on three strongly magnetic metals, the net moment's fall with pressure was within 12% of the measured one in two of them, but three times too small in YFe₂, and in 29 crystals whose d ln m/d ln V was 1 or more, another meta-GGA found no magnetic order in half, and typically differed by a factor of two in the rest."}, "notes": ["The remaining notes are on the crystal's structure and ground state.", "r²SCAN puts the magnetic metals Cr, Fe and Co too low in energy beside many of their compounds, so one that has been made can seem unstable, most of all where that element is among its competing phases.", "r²SCAN can give a metal moments that are too large, or that the real one lacks, and can choose the wrong order."], "structure": {"cell": {"a": 6.383, "b": 6.205, "c": 8.751, "beta": 92.36}, "sites": [["Fe", "4e", 0.2545, 0.1275, 0.8328], ["Ga", "2a", 0, 0, 0], ["Ga", "4e", 0.0783, 0.6853, 0.2143], ["Ga", "4e", 0.2513, 0.1359, 0.5543], ["Ga", "4e", 0.3789, 0.6838, 0.502], ["Ga", "4e", 0.4076, 0.0147, 0.2737]], "relaxed_in": "r²SCAN", "starting_structure": "a guess, made by putting other elements into a known structure and scaling its cell"}, "values": {"log_moment_slope_with_log_volume": 3.48, "hydrostatic_bulk_modulus_GPa": 76.9}, "ground_state": {"method": "r²SCAN", "program": "dft", "energy_above_hull_meV_per_atom": 72, "magnetic_order": "antiferromagnetic"}, "notes_on_the_results": {"notes": ["With 2% less and more volume (steps of 0.02 in ln V), and the shape and atoms relaxed, in the same magnetic order, the pressure changes by +1.61 and −1.46 GPa, which is a bulk modulus of 76.9 GPa. Each 1% of volume changes a by 0.46%, b by 0.19% and c by 0.34%, and the angles too.", "The integral of the spin density's size, which is 0.35 μB per atom, changes by −7.15% when squeezed and by +6.76% when stretched, so d ln m/d ln V is 3.48."]}, "run_times": {"this_property": ["r²SCAN relaxation in a fixed cell, 9 runs (44 atoms, 140 k-points, spin-polarised): from 99 s (2 steps) to 8.9 min (5 steps) on 16 vCPUs, summing to 35 min."]}}